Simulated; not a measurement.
{"formula": "Sr2CuOsO6", "space_group": "I4/m", "property": "orbital make-up of the electronic states", "method": {"name": "r²SCAN+U (U = 3 eV on Cu), with Löwdin's projections of the states", "program": "our DFT code", "known_error": "In our tests on eleven compounds of Cr to Ni, VASP's U, which acts on other orbitals than our DFT code's, gave the d states 1 to 9 points more of the valence edge, in one made the lowest empty state another band's, and moved the d states' centre up by up to 0.4 eV and the anion's p down by up to 0.6 in the five where those were compared, while another choice of orbitals often changes a share by 10 to 60% of itself."}, "notes": ["Our DFT code projects the states on free atoms' orbitals, made orthogonal by Löwdin's method, and our own script averages over energy, so counts and shares are approximate.", "A shell's centre is the mean energy of the middle 80% of its filled states, over all its element's atoms, and its marks are the means around their 10% and 90% points. Its count includes its share of the bonds, so a formally empty shell has one too.", "What a shell has below the lowest energy that is counted, as in the 2s bands of N, O and F, is left out, so its count can be short.", "Energies are from the Fermi level, and states are counted down to −12 eV. A shell may have gaps between its marks, so its centre is a mean and needn't be a level. Weight in a distant band can pull a mark far out, and the centre too.", "The U lowers the filled states of the shell that it acts on and raises the empty ones, so these figures depend on its size.", "Densities of states are of both spins, and are converged to about 5%, except beside narrow peaks and in dips. Those at the Fermi level are averaged over about 0.1 eV, so beside a steep edge they take in its tail.", "The rest of the states lies in shells that aren't named, such as most elements' outer s, or in no orbital, as between the atoms. Most metals' empty p shells aren't projected on, so their neighbours' counts and shares take in part of that weight.", "The empty d shell of Sr is projected on for the shares, and not for the counts.", "The d shell of Sr is wide enough to take in part of the neighbours' states, so its weight at the Fermi level can be too high.", "These states are calculated without spin–orbit coupling, which would split Os 5d.", "The remaining notes are on the crystal's structure and ground state.", "The magnetic orders were compared without spin–orbit coupling, which is strong on Os, and can change which is lowest.", "r²SCAN+U can choose the wrong magnetic order, or give one to a crystal that really has none."], "caution": "The crystal's structure or ground state is in some doubt; see the notes after the results.", "structure": {"cell": {"a": 5.358, "c": 8.568}, "sites": [["Sr", "4d", 0, 0.5, 0.25], ["Cu", "2a", 0, 0, 0], ["Os", "2b", 0, 0, 0.5], ["O", "4e", 0, 0, 0.2738], ["O", "8h", 0.1993, 0.3095, 0]], "relaxed_in": "r²SCAN+U (U = 3 eV on Cu)", "starting_structure": "a calculated one from the Materials Project"}, "values": {"filled_shells": {"Cu 3d": {"electrons_per_atom": 9.2, "centre_eV": -4.26, "lower_mark_eV": -6.4, "upper_mark_eV": -2.1}, "Os 5d": {"electrons_per_atom": 5.1, "centre_eV": -5.5, "lower_mark_eV": -7.4, "upper_mark_eV": -0.3}, "O 2p": {"electrons_per_atom": 5.1, "centre_eV": -3.72, "lower_mark_eV": -6.8, "upper_mark_eV": -1.8}}, "states_at_the_fermi_level_per_eV_per_atom": 0.42, "mean_states_per_eV_per_atom_in_ranges_from_the_fermi_level": {"−1.5 to 0 eV": 0.2, "−0.3 to 0 eV": 0.41, "0 to 0.3 eV": 0.28, "0 to 1.5 eV": 0.33}, "shares_at_the_fermi_level_percent": {"O 2p": 48, "Os 5d": 43, "Sr 4d": 3, "Cu 3d": 3, "the rest": 3}, "states_at_the_fermi_level_per_eV_per_atom_of_its_element": {"Sr 4d": 0.064, "Cu 3d": 0.11, "Os 5d": 1.82, "O 2p": 0.34}}, "ground_state": {"method": "r²SCAN+U", "program": "our DFT code", "energy_above_hull_meV_per_atom": 12, "magnetic_order": "ferrimagnetic"}, "notes_on_the_results": {"notes": ["Within 1.5 eV of the Fermi level the density of states, per eV and atom and averaged over about 0.1 eV, is highest (0.80) at +1.00 eV. It stays above half of that from +0.83 to +1.33 eV. Unaveraged, it is under 0.002, as in a gap or a very light band, from about +0.47 to +0.72 eV.", "The remaining notes are on the crystal's structure and ground state.", "The electrons with a U may settle in several states, and this is the lowest that a search found in this cell.", "The crystal comes out as a metal with its U, which suits insulators: a U favours moments, and an order of charges or orbitals that would open a gap can be missed."]}, "run_times": {"this_property": ["Our DFT code, r²SCAN+U single point with density of states, 2 runs (10 atoms, 8×8×8 k-mesh, 15×15×15 k-mesh for the density of states, spin-polarised): 33 to 42 s each on 16 vCPUs (AMD EPYC).", "Of these, the runs added for the analysis of the shells (methods run: r²SCAN+U) used 8.8 vCPU-minutes.", "Of these, the runs added for the analysis of the Fermi level (methods run: r²SCAN+U) used 11 vCPU-minutes.", "A calculation may also rest on runs that weren't added for it."]}}